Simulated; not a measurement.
{"formula": "AgNi(CO3)2", "space_group": "C2/c", "property": "Bader charges", "method": {"name": "r²SCAN+U (U = 2.4 eV on Ni), with Bader's analysis of the density", "program": "our DFT code", "known_error": "In our tests on over 100 crystals, our DFT code's and VASP's mean charges of an element differed by 0.01 e in the median, and by about 0.3 e at most, in perchlorates, where our DFT code's match a calculation with all the electrons."}, "notes": ["Sites are numbered by element in the order of the structure's list, and are given only where an element's atoms differ by 0.05 e or more.", "A Bader charge is not an oxidation state: in a salt it's usually smaller, and in an alloy it also counts how the atoms share the space.", "Our own script averages the atoms' charges, and gives any maximum of the density on a bond between two like atoms of a non-metal or metalloid to those atoms.", "The remaining notes are on the crystal's structure and ground state.", "r²SCAN+U can choose the wrong magnetic order, or give one to a crystal that really has none."], "caution": "The crystal's structure or ground state is in some doubt; see the notes after the results.", "structure": {"cell": {"a": 7.752, "b": 9.583, "c": 5.886, "beta": 105.93}, "sites": [["Ag", "4e", 0, 0.1214, 0.25], ["Ni", "4e", 0, 0.5891, 0.25], ["C", "8f", 0.2448, 0.1501, 0.7518], ["O", "8f", 0.1181, 0.4148, 0.1156], ["O", "8f", 0.1285, 0.0758, 0.6067], ["O", "8f", 0.2259, 0.2824, 0.7582]], "relaxed_in": "r²SCAN+U (U = 2.4 eV on Ni)", "starting_structure": "a calculated one from the Alexandria database"}, "values": {"mean_charges_e": {"Ag": 1.1, "Ni": 1.44, "C": 2.38, "O": -1.22}, "charges_of_unlike_sites_e": {"O1": -1.25, "O2": -1.16, "O3": -1.24}, "mean_basin_volumes_Å3": {"Ag": 15.1, "Ni": 9.8, "C": 3.0, "O": 12.4}}, "ground_state": {"method": "r²SCAN+U", "program": "our DFT code", "energy_above_hull_meV_per_atom": 82, "magnetic_order": "antiferromagnetic"}, "notes_on_the_results": {"notes": ["The remaining notes are on the crystal's structure and ground state.", "The crystal has moments on Ag, which has no U, and in our tests on such compounds the gap in r²SCAN+U was typically a third of HSE06's."]}, "run_times": {"this_property": ["Our DFT code, r²SCAN+U single point with Bader charges (40 atoms, 90 k-points, spin-polarised): 64 s on 16 vCPUs (AMD EPYC)."]}}